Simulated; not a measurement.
{"formula": "Pd2PtAl2", "space_group": "Cmc2_1", "property": "plasma frequency and Fermi velocity", "method": {"name": "r²SCAN", "program": "The DFT code and BoltzTraP2 26.3.1", "known_error": "In our tests on 28 metals, its plasma frequencies missed the measured ones by 13% in the median and were mostly too high, most of all in the magnets Fe and FeSn, at 1.7 and 2.6 times the measured."}, "notes": ["BoltzTraP2 interpolated the bands from 602 irreducible k-points. The sums over the Fermi surface are at 300 K, without spin–orbit coupling. The plasma frequency is Drude's, unscreened. All electrons are taken to have one mean free path λ, which isn't calculated. Correlations that make electrons heavier are left out."], "values": {"plasma_frequency_eV": 4.66, "rms_fermi_velocity_1e5_m_per_s": 6.55, "resistivity_times_mean_free_path_1e-16_ohm_m2": 15.9, "lowest_plasma_frequency_eV": 4.26, "highest_plasma_frequency_eV": 5.17, "resistivity_times_mean_free_path_along_best_axis_1e-16_ohm_m2": 13.2, "resistivity_times_mean_free_path_along_worst_axis_1e-16_ohm_m2": 18.5}, "structure": {"cell": {"a": 4.114, "b": 13.518, "c": 5.287}, "sites": [["Pd", "4a", 0, 0.023, 0], ["Pd", "4a", 0, 0.1781, 0.3858], ["Pt", "4a", 0, 0.3798, 0.2164], ["Al", "4a", 0, 0.2074, 0.9046], ["Al", "4a", 0, 0.4276, 0.7424]], "relaxed_in": "r²SCAN", "starting_structure": "a calculated one from the Alexandria database"}, "ground_state": {"method": "r²SCAN", "program": "dft", "energy_above_hull_meV_per_atom": 74, "magnetic_order": "none"}, "notes_on_the_results": {"notes": ["The plasma frequency is 5.17 eV along a, 4.49 along c and 4.26 along b, with a root mean square of 4.66. On their own k-mesh, these sums have 0.28 states per eV and atom at the Fermi level.", "The resistivity times λ is 13.2 × 10⁻¹⁶ Ω m² along a, 16.9 along c and 18.5 along b, with a harmonic mean of 15.9."]}, "run_times": {"this_property": ["r²SCAN single point with band energies, 5 runs (10 atoms, 320 k-points): from 10 s (bands at 99 k-points) to 30 s (bands at 320 k-points) on 16 vCPUs (AMD EPYC), summing to 1.7 min.", "BoltzTraP2, band interpolation and Boltzmann transport, 3 runs (10 atoms, 4 bands): from 5 s (99 irreducible k-points) to 6 s (602 irreducible k-points) on 4 vCPUs (AMD EPYC), summing to 17 s.", "Together these used 28 vCPU-minutes."]}}